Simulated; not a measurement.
{"formula": "Ca3Tl", "space_group": "Fm-3m", "property": "phonon-limited electrical resistivity", "method": {"name": "An attempt at harmonic phonons and their coupling to the electrons by linear response in r²SCAN, without spin–orbit coupling", "program": "dft", "known_error": "In our tests, several metals that have been made had an imaginary phonon in PBEsol, and of the 48 that didn't, three had one in r²SCAN."}, "notes": ["The remaining notes are on the crystal's structure and ground state.", "A real form can lie above another if it is made at high pressure or temperature. DFT can also misrank two forms, as r²SCAN puts rutile above anatase, and hcp Co above bcc."], "structure": {"cell": {"a": 8.05}, "sites": [["Ca", "4a", 0, 0, 0], ["Ca", "8c", 0.25, 0.25, 0.25], ["Tl", "4b", 0.5, 0.5, 0.5]], "relaxed_in": "r²SCAN", "starting_structure": "a calculated one from the Materials Project"}, "values": {"resistivity_300K_microohm_cm": null}, "ground_state": {"method": "r²SCAN", "program": "dft", "energy_above_hull_meV_per_atom": 150, "magnetic_order": "none"}, "notes_on_the_results": {"notes": ["No value is given. In r²SCAN it has an imaginary harmonic phonon, of 3.8i meV at q = (1, 0, 0) in the reciprocal axes of the cell that is given. The crystal may distort, or be held by its atoms' own motion, or the functional may be wrong. A mode this small can also come from too few k-points. Over the two modes of that frequency, Ca has 89% of the atoms' mean square displacement and Tl 11%. Of the mean square motion between Ca and its nearest neighbours (Ca and Tl), 3% is along the bonds and the rest across them. Spin–orbit coupling is left out, which may matter with Tl.", "The remaining notes are on the crystal's structure and ground state.", "Another structure of this formula, one from OQMD in space group P6_3cm, lies 136 meV per atom below the crystal."]}, "run_times": {"this_property": ["r²SCAN single point (4 atoms, 4×4×4 k-mesh): 3 s on 4 vCPUs (Intel Xeon).", "r²SCAN relaxation, 2 runs (4 atoms, 4 steps): 7 s (7×7×7 k-mesh) and 13 s (12×12×12 k-mesh) on 4 vCPUs (Intel Xeon).", "r²SCAN DFPT electron–phonon coupling with its ground state, Boltzmann resistivity and Eliashberg equations, stopped early after an imaginary phonon (4 atoms, 432 k-points, 16-point q-mesh): 59 s on 16 vCPUs (Intel Xeon).", "Together these used 17 vCPU-minutes."]}}